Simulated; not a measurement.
{"series": "Core levels of the products of the adsorption of compounds of Al on α-cristobalite SiO₂(101) with 4.9 single silanols per nm²", "what_changes": "the ligands", "about": "These values are gathered from the members' own records, and the series may have further members that aren't given here. A pair of members is compared in the methods that have both. The methods disagree on it if two put it in opposite orders, each by more than any stated margin, and it's otherwise too close to tell if one is within that margin. Signs are counted likewise. A percentage is null where the mean size is within the margin. Agreement between methods doesn't show that they're right.", "quantities": [{"quantity": "Al 2p3/2 binding energy from the clean face's vacuum level, in eV", "methods_and_checks": ["Plane-wave PAW DFT in VASP 6.6.1, as the difference of total energies with and without a core hole, corrected on a surface for the hole's periodic images. Each functional takes the same structure, which r²SCAN+rVV10 in our DFT code relaxed, mostly from a learned potential's proposal. Each element's binding energies are tied to one measured line, so the functionals' agreement on their size shows little, and it's their changes between members that test them. The runs have a frozen core, and on our test molecules r²SCAN's 2p shifts of Al, Si, P and S were on average 6 to 7% larger than all-electron PySCF's, by up to 0.6 eV, and some metals' were off by as large a share or more. A small shift whose initial- and final-state parts nearly cancel can be off by a larger one. A member with unlike atoms of an element gives the sort that its note names. Unless the quantity names an element, that atom can be of another element from one member to the next, as the one that binds comes first. Outside metals each face has its own zero, its vacuum level, so a change of binding energy between faces includes that of their potentials, and spectra wouldn't show it as it stands. Members can differ in their site and coverage, and their own records have the known errors."], "members": [{"member": "Al(NMe2)3", "note": "2p3/2 of Al in C6H19AlN3, bonded to 3 N, and to O of the surface; its sort is unchecked against measurements", "r²SCAN": 79.05, "HSE06": 79.02, "PBEsol": 78.88}, {"member": "Al(NEt2)3", "note": "2p3/2 of Al in C12H31AlN3, bonded to 3 N, and to O of the surface; its sort is unchecked against measurements", "r²SCAN": 79.12, "HSE06": 79.09, "PBEsol": 78.95}], "agreement": {"margin": 0.1, "all methods": {"on_each_member's_sign": {"agree": 2, "disagree": 0}, "on_each_pair's_order": {"agree": 0, "disagree": 0, "too_close_to_tell": 1}}, "HSE06 against r²SCAN": {"on_each_member's_sign": {"agree": 2, "disagree": 0}, "on_each_pair's_order": {"agree": 0, "disagree": 0, "too_close_to_tell": 1}, "mean_difference": -0.03, "mean_absolute_difference_as_percent_of_the_mean_size": 0.0, "mean_absolute_difference_in_changes_between_members_as_percent_of_their_mean_size": null}, "PBEsol against r²SCAN": {"on_each_member's_sign": {"agree": 2, "disagree": 0}, "on_each_pair's_order": {"agree": 0, "disagree": 0, "too_close_to_tell": 1}, "mean_difference": -0.17, "mean_absolute_difference_as_percent_of_the_mean_size": 0.2, "mean_absolute_difference_in_changes_between_members_as_percent_of_their_mean_size": null}}}, {"quantity": "shift of the named atom's line from the free molecule's, in eV", "methods_and_checks": ["Plane-wave PAW DFT in VASP 6.6.1, as the difference of total energies with and without a core hole, corrected on a surface for the hole's periodic images. Each functional takes the same structure, which r²SCAN+rVV10 in our DFT code relaxed, mostly from a learned potential's proposal. Each element's binding energies are tied to one measured line, so the functionals' agreement on their size shows little, and it's their changes between members that test them. The runs have a frozen core, and on our test molecules r²SCAN's 2p shifts of Al, Si, P and S were on average 6 to 7% larger than all-electron PySCF's, by up to 0.6 eV, and some metals' were off by as large a share or more. A small shift whose initial- and final-state parts nearly cancel can be off by a larger one. A member with unlike atoms of an element gives the sort that its note names. Unless the quantity names an element, that atom can be of another element from one member to the next, as the one that binds comes first. Outside metals each face has its own zero, its vacuum level, so a change of binding energy between faces includes that of their potentials, and spectra wouldn't show it as it stands. Members can differ in their site and coverage, and their own records have the known errors."], "members": [{"member": "Al(NMe2)3", "note": "2p3/2 of Al in C6H19AlN3, bonded to 3 N, and to O of the surface; counted from free Al(NMe2)3's Al bonded to 3 N; its sort is unchecked against measurements", "r²SCAN": 0.38, "HSE06": 0.33, "PBEsol": 0.32}, {"member": "Al(NEt2)3", "note": "2p3/2 of Al in C12H31AlN3, bonded to 3 N, and to O of the surface; counted from free Al(NEt2)3's Al bonded to 3 N; its sort is unchecked against measurements", "r²SCAN": 0.63, "HSE06": 0.58, "PBEsol": 0.57}], "agreement": {"margin": 0.1, "all methods": {"on_each_member's_sign": {"agree": 2, "disagree": 0}, "on_each_pair's_order": {"agree": 1, "disagree": 0}}, "HSE06 against r²SCAN": {"on_each_member's_sign": {"agree": 2, "disagree": 0}, "on_each_pair's_order": {"agree": 1, "disagree": 0}, "mean_difference": -0.05, "mean_absolute_difference_as_percent_of_the_mean_size": 9.9, "mean_absolute_difference_in_changes_between_members_as_percent_of_their_mean_size": 0.0}, "PBEsol against r²SCAN": {"on_each_member's_sign": {"agree": 2, "disagree": 0}, "on_each_pair's_order": {"agree": 1, "disagree": 0}, "mean_difference": -0.06, "mean_absolute_difference_as_percent_of_the_mean_size": 11.9, "mean_absolute_difference_in_changes_between_members_as_percent_of_their_mean_size": 0.0}}}, {"quantity": "N 1s binding energy from the clean face's vacuum level, in eV", "methods_and_checks": ["Plane-wave PAW DFT in VASP 6.6.1, as the difference of total energies with and without a core hole, corrected on a surface for the hole's periodic images. Each functional takes the same structure, which r²SCAN+rVV10 in our DFT code relaxed, mostly from a learned potential's proposal. Each element's binding energies are tied to one measured line, so the functionals' agreement on their size shows little, and it's their changes between members that test them. The runs have a frozen core, and on our test molecules r²SCAN's 2p shifts of Al, Si, P and S were on average 6 to 7% larger than all-electron PySCF's, by up to 0.6 eV, and some metals' were off by as large a share or more. A small shift whose initial- and final-state parts nearly cancel can be off by a larger one. A member with unlike atoms of an element gives the sort that its note names. Unless the quantity names an element, that atom can be of another element from one member to the next, as the one that binds comes first. Outside metals each face has its own zero, its vacuum level, so a change of binding energy between faces includes that of their potentials, and spectra wouldn't show it as it stands. Members can differ in their site and coverage, and their own records have the known errors."], "members": [{"member": "Al(NMe2)3", "note": "1s of N in C6H19AlN3, bonded to 2 C and Al; the mean of 1 at 403.26 and 1 at 403.88 in r²SCAN; its sort is unchecked against measurements", "r²SCAN": 403.57, "HSE06": 403.6, "PBEsol": 403.71}, {"member": "Al(NEt2)3", "note": "1s of N in C12H31AlN3, bonded to H, 2 C and Al; its sort is unchecked against measurements", "r²SCAN": 405.96, "HSE06": 406.05, "PBEsol": 405.97}], "agreement": {"margin": 0.1, "all methods": {"on_each_member's_sign": {"agree": 2, "disagree": 0}, "on_each_pair's_order": {"agree": 1, "disagree": 0}}, "HSE06 against r²SCAN": {"on_each_member's_sign": {"agree": 2, "disagree": 0}, "on_each_pair's_order": {"agree": 1, "disagree": 0}, "mean_difference": 0.06, "mean_absolute_difference_as_percent_of_the_mean_size": 0.0, "mean_absolute_difference_in_changes_between_members_as_percent_of_their_mean_size": 2.5}, "PBEsol against r²SCAN": {"on_each_member's_sign": {"agree": 2, "disagree": 0}, "on_each_pair's_order": {"agree": 1, "disagree": 0}, "mean_difference": 0.075, "mean_absolute_difference_as_percent_of_the_mean_size": 0.0, "mean_absolute_difference_in_changes_between_members_as_percent_of_their_mean_size": 5.4}}}, {"quantity": "C 1s binding energy from the clean face's vacuum level, in eV", "methods_and_checks": ["Plane-wave PAW DFT in VASP 6.6.1, as the difference of total energies with and without a core hole, corrected on a surface for the hole's periodic images. Each functional takes the same structure, which r²SCAN+rVV10 in our DFT code relaxed, mostly from a learned potential's proposal. Each element's binding energies are tied to one measured line, so the functionals' agreement on their size shows little, and it's their changes between members that test them. The runs have a frozen core, and on our test molecules r²SCAN's 2p shifts of Al, Si, P and S were on average 6 to 7% larger than all-electron PySCF's, by up to 0.6 eV, and some metals' were off by as large a share or more. A small shift whose initial- and final-state parts nearly cancel can be off by a larger one. A member with unlike atoms of an element gives the sort that its note names. Unless the quantity names an element, that atom can be of another element from one member to the next, as the one that binds comes first. Outside metals each face has its own zero, its vacuum level, so a change of binding energy between faces includes that of their potentials, and spectra wouldn't show it as it stands. Members can differ in their site and coverage, and their own records have the known errors."], "members": [{"member": "Al(NMe2)3", "note": "1s of C in C6H19AlN3, bonded to 3 H and N; the mean of 4 at 291.18 and 2 at 291.84 in r²SCAN; its sort is unchecked against measurements", "r²SCAN": 291.4, "HSE06": 291.43, "PBEsol": 291.34}, {"member": "Al(NEt2)3", "note": "1s of C in C12H31AlN3, bonded to 2 H, N and C; the mean of 4 at 290.90 and 2 at 291.63 in r²SCAN; its sort is unchecked against measurements", "r²SCAN": 291.14, "HSE06": 291.19, "PBEsol": 291.13}], "agreement": {"margin": 0.1, "all methods": {"on_each_member's_sign": {"agree": 2, "disagree": 0}, "on_each_pair's_order": {"agree": 1, "disagree": 0}}, "HSE06 against r²SCAN": {"on_each_member's_sign": {"agree": 2, "disagree": 0}, "on_each_pair's_order": {"agree": 1, "disagree": 0}, "mean_difference": 0.04, "mean_absolute_difference_as_percent_of_the_mean_size": 0.0, "mean_absolute_difference_in_changes_between_members_as_percent_of_their_mean_size": 7.7}, "PBEsol against r²SCAN": {"on_each_member's_sign": {"agree": 2, "disagree": 0}, "on_each_pair's_order": {"agree": 1, "disagree": 0}, "mean_difference": -0.035, "mean_absolute_difference_as_percent_of_the_mean_size": 0.0, "mean_absolute_difference_in_changes_between_members_as_percent_of_their_mean_size": 19.2}}}, {"quantity": "shift from the substrate's own line, of a surface atom that the species has changed, in eV", "methods_and_checks": ["Plane-wave PAW DFT in VASP 6.6.1, as the difference of total energies with and without a core hole, corrected on a surface for the hole's periodic images. Each functional takes the same structure, which r²SCAN+rVV10 in our DFT code relaxed, mostly from a learned potential's proposal. Each element's binding energies are tied to one measured line, so the functionals' agreement on their size shows little, and it's their changes between members that test them. The runs have a frozen core, and on our test molecules r²SCAN's 2p shifts of Al, Si, P and S were on average 6 to 7% larger than all-electron PySCF's, by up to 0.6 eV, and some metals' were off by as large a share or more. A small shift whose initial- and final-state parts nearly cancel can be off by a larger one. A member with unlike atoms of an element gives the sort that its note names. Unless the quantity names an element, that atom can be of another element from one member to the next, as the one that binds comes first. Outside metals each face has its own zero, its vacuum level, so a change of binding energy between faces includes that of their potentials, and spectra wouldn't show it as it stands. Members can differ in their site and coverage, and their own records have the known errors."], "members": [{"member": "Al(NMe2)3", "note": "1s of surface O bonded to Si, and to Al of the species; its sort is unchecked against measurements", "r²SCAN": -1.22, "HSE06": -1.26, "PBEsol": -1.17}, {"member": "Al(NEt2)3", "note": "1s of surface O bonded to Si, and to Al of the species; its sort is unchecked against measurements", "r²SCAN": -1.13, "HSE06": -1.16, "PBEsol": -1.08}], "agreement": {"margin": 0.1, "all methods": {"on_each_member's_sign": {"agree": 2, "disagree": 0}, "on_each_pair's_order": {"agree": 0, "disagree": 0, "too_close_to_tell": 1}}, "HSE06 against r²SCAN": {"on_each_member's_sign": {"agree": 2, "disagree": 0}, "on_each_pair's_order": {"agree": 0, "disagree": 0, "too_close_to_tell": 1}, "mean_difference": -0.035, "mean_absolute_difference_as_percent_of_the_mean_size": 3.0, "mean_absolute_difference_in_changes_between_members_as_percent_of_their_mean_size": null}, "PBEsol against r²SCAN": {"on_each_member's_sign": {"agree": 2, "disagree": 0}, "on_each_pair's_order": {"agree": 0, "disagree": 0, "too_close_to_tell": 1}, "mean_difference": 0.05, "mean_absolute_difference_as_percent_of_the_mean_size": 4.3, "mean_absolute_difference_in_changes_between_members_as_percent_of_their_mean_size": null}}}]}